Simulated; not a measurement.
{"material": "amorphous SiO₂/largely crystalline HfO₂ with an oxide layer of 75% Ba and 25% Ga", "family": "dipole layers between amorphous silica and largely crystalline hafnia", "design": {"dopant": "Ba", "codopant": "Ga", "share": 25}, "added_cations_1e14_per_cm2": {"Ba": 5.44, "Ga": 1.81}, "method": "Learned potentials made this structure. NEP89 quenched the two films, and PET-MAD relaxed them, and then, with every mass set to 25 u, melted the middle of the stack at 5000 K, held it at 3200 K for 4.5 ps, cooled it to 1400 K in 9 ps and then to 100 K, and relaxed it. r²SCAN at 500 eV (PAW, Γ point, dipole correction) then relaxed it for up to 12 steps, towards 0.12 eV/Å. Atoms tagged 0 stayed where the potentials put them, and those tagged 2 moved as one body. The undoped stacks' and crystalline oxides' values were calculated beforehand in the DFT code, with the same PAW files. A threshold shift is the vacuum step of a blank, which is the same stack with a layer of HfO₂, less this stack's.", "check_against_measurements": "This method missed its check: for six elements, differences between mean shifts were 0.32 V off, where 0.25 was allowed and predicting no change gives 0.44. That supports a large change's direction, and not its size. The other quantities are unchecked. No measured shift was compared for Ba. No measured shift was compared for Ga.", "limits": "There is no silicon channel, gate metal or fixed charge, and the layer was put at the interface by hand. The potentials have no explicit long-range electrostatics. PET-MAD's energies favour large dipoles more than r²SCAN's do, so it probably exaggerates differences between layers. The slab's free faces can set its gap. The melt's height is fixed by an assumed volume for each oxide, which the added thickness mostly repeats.", "note": "This is one small glass. Its step scatters from glass to glass by 0.6 to 1.2 V, depending on the layer, so only the mean of many is a prediction. A state's shares are as the DFT code divides it among the atoms, and another division would give other shares.", "zero_of_the_shifts": "The blank only adds HfO₂ to HfO₂, which should shift nothing, yet its vacuum step lies 0.26 ± 0.05 V from that of the stack with no layer, for an unknown cause. So the zero of these shifts is unsure by about that much, and those from the blank were mostly more negative than the measured ones.", "threshold_shift_of_all_cells_V": {"mean": -0.986, "standard_error": 0.088, "cells": 128, "mean_from_the_stack_with_no_layer": -0.721}, "r2SCAN": {"vacuum_step_hafnia_less_silica_eV": -2.505, "slab_gap_eV": 2.984, "highest_filled_state_shares": {"Si": 0.04, "O": 0.94, "Hf": 0.0, "Ga": 0.0, "Ba": 0.02}, "lowest_empty_state_shares": {"Si": 0.0, "O": 0.41, "Hf": 0.59, "Ga": 0.0, "Ba": 0.0}, "threshold_shift_V": 1.264, "largest_force_left_eV_per_angstrom": 0.038, "dopants": {"Ba": {"effective_coordination_number": 5.78, "oxygen_bond_angstrom": 2.754, "share_of_its_oxygens_on_Si": 0.75, "share_of_its_oxygens_on_Hf": 0.39}, "Ga": {"effective_coordination_number": 3.88, "oxygen_bond_angstrom": 1.849, "share_of_its_oxygens_on_Si": 0.5, "share_of_its_oxygens_on_Hf": 0.38}}, "Si_O_Si_bridges": 38, "oxygens_on_one_Si": 20, "O_O_bonds": 0}, "structure_from_the_learned_potentials": {"cell_angstrom": [10.5, 10.5, 29.0], "elements": "Si Si O O O O Si Si O Si Si Si O O Si O O O O O Si Si Si O Si Si O O Si Si O Si O O O O O Si Si O O O O O O O O O O O Si O Si O O O Si O O O Si O O O O O O O O Si Si O O O O O Hf Hf Hf O O O Hf O O O O O Hf O Hf O Hf O O O O Hf O O Hf O Hf Hf Hf O O Hf Hf O Hf O O O O O Hf O O O O O Hf Hf Hf O Hf O Hf O O O O O O Hf O O O O O Hf O Hf Ga Ba O O O O O O Ba Ba Ba Ba Ba O Ga O O", "tags": "11101110100010000010101010011111000100001110011001001010010111100110010111211111121212222121212112221222111211222212111221212112221111222222112111111111111111111", "positions_angstrom": [[2.169, 1.671, 15.004], [8.153, 1.08, 9.049], [1.985, 5.772, 9.469], [2.651, 1.291, 7.067], [1.278, 0.271, 15.222], [7.456, 6.322, 12.044], [4.193, 7.453, 12.022], [8.625, 1.405, 5.958], [8.106, 3.94, 11.46], [2.862, 2.906, 6.998], [1.826, 6.92, 8.351], [10.411, 3.842, 5.908], [3.173, 7.725, 13.242], [6.499, 3.457, 7.231], [7.624, 4.631, 7.275], [4.256, 3.054, 6.076], [7.015, 5.874, 6.451], [8.949, 10.359, 5.535], [4.461, 5.796, 12.126], [7.37, 8.236, 5.41], [10.448, 10.329, 16.077], [3.783, 0.12, 7.105], [2.187, 4.158, 9.638], [3.461, 9.398, 6.074], [7.221, 7.873, 11.713], [7.291, 8.768, 8.616], [8.755, 1.414, 7.601], [8.311, 4.233, 18.551], [7.572, 1.008, 15.805], [7.272, 3.948, 10.037], [7.124, 10.087, 16.473], [2.226, 6.115, 19.144], [2.096, 7.242, 5.205], [6.136, 8.044, 7.726], [7.091, 1.838, 5.472], [1.444, 7.464, 18.578], [9.135, 4.276, 6.821], [0.604, 6.722, 5.692], [6.324, 7.329, 6.262], [3.176, 3.6, 8.456], [2.116, 2.512, 16.416], [1.478, 2.658, 13.951], [7.254, 2.363, 9.604], [7.843, 4.937, 8.839], [9.776, 2.42, 5.326], [7.324, 8.075, 10.081], [1.63, 8.351, 9.091], [1.421, 3.504, 6.491], [3.222, 7.095, 7.527], [9.749, 5.413, 13.081], [3.409, 7.758, 6.049], [8.639, 8.682, 7.657], [8.242, 5.06, 12.692], [4.869, 7.239, 5.54], [3.758, 8.02, 10.558], [10.0, 7.893, 5.427], [8.78, 8.806, 6.008], [2.287, 10.214, 10.862], [7.026, 10.352, 8.864], [5.727, 4.333, 10.352], [4.612, 4.263, 11.526], [7.47, 4.528, 14.055], [0.844, 3.371, 9.772], [5.224, 0.85, 6.88], [3.758, 9.966, 8.566], [3.119, 3.913, 10.994], [5.043, 3.077, 12.571], [0.204, 5.249, 5.071], [0.657, 6.54, 7.309], [2.872, 9.221, 9.788], [5.748, 2.313, 6.359], [9.103, 0.726, 10.272], [2.834, 4.849, 18.303], [6.114, 2.762, 20.196], [7.914, 2.532, 23.923], [8.629, 0.821, 18.331], [7.567, 6.151, 18.532], [4.839, 4.539, 19.686], [4.926, 8.01, 19.71], [3.628, 6.377, 19.962], [4.87, 3.688, 15.384], [2.664, 6.037, 23.917], [10.154, 7.817, 19.784], [10.356, 2.535, 23.866], [0.966, 9.561, 20.206], [7.916, 6.031, 23.918], [2.657, 9.536, 23.921], [10.31, 7.788, 21.909], [9.06, 7.784, 23.496], [9.042, 6.121, 19.987], [6.474, 9.532, 22.396], [10.009, 8.852, 15.58], [9.061, 0.781, 23.498], [7.405, 2.457, 16.568], [7.587, 4.279, 22.106], [6.016, 0.805, 18.505], [8.933, 9.444, 19.986], [3.808, 0.783, 23.496], [5.06, 0.782, 21.911], [7.589, 0.78, 22.11], [2.11, 2.852, 18.367], [5.06, 7.781, 21.909], [3.808, 7.785, 23.493], [3.81, 4.284, 23.498], [10.053, 0.709, 19.784], [6.25, 9.516, 20.262], [0.973, 2.318, 20.101], [1.224, 6.037, 22.39], [7.407, 9.652, 18.524], [6.404, 7.866, 18.279], [6.474, 6.031, 22.395], [7.588, 7.783, 22.108], [5.06, 4.282, 21.913], [10.311, 0.783, 21.91], [3.659, 9.611, 20.164], [10.357, 6.036, 23.863], [6.344, 4.97, 15.724], [0.499, 6.207, 15.664], [3.68, 2.865, 19.752], [2.338, 7.787, 22.102], [2.339, 0.786, 22.105], [3.002, 0.885, 18.43], [6.473, 2.529, 22.396], [7.427, 2.432, 18.651], [1.221, 9.537, 22.391], [8.898, 2.404, 20.173], [4.579, 0.985, 19.844], [10.352, 9.537, 23.866], [1.225, 2.535, 22.393], [2.663, 2.536, 23.922], [5.894, 4.778, 17.969], [8.072, 6.022, 16.491], [9.043, 7.815, 18.044], [3.848, 8.451, 17.922], [5.099, 9.532, 23.864], [9.061, 4.28, 23.494], [5.105, 2.532, 23.87], [5.106, 6.036, 23.869], [7.909, 9.532, 23.929], [2.339, 4.285, 22.106], [6.205, 6.084, 20.222], [9.915, 4.157, 19.814], [10.311, 4.281, 21.908], [2.334, 9.517, 18.595], [9.673, 7.174, 16.363], [0.864, 1.641, 11.421], [5.219, 6.428, 15.347], [0.462, 10.355, 17.68], [0.37, 3.843, 18.124], [3.674, 1.129, 14.619], [5.679, 8.213, 12.259], [8.248, 8.855, 12.444], [2.907, 5.322, 14.67], [4.88, 8.911, 15.34], [7.148, 0.681, 11.912], [9.941, 3.859, 15.463], [0.229, 7.811, 13.013], [1.058, 5.742, 20.234], [5.059, 2.302, 14.263], [9.24, 0.886, 15.594], [6.635, 1.198, 14.444]]}, "structure_after_r2SCAN": {"cell_angstrom": [10.5, 10.5, 29.0], "elements": "Si Si O O O O Si Si O Si Si Si O O Si O O O O O Si Si Si O Si Si O O Si Si O Si O O O O O Si Si O O O O O O O O O O O Si O Si O O O Si O O O Si O O O O O O O O Si Si O O O O O Hf Hf Hf O O O Hf O O O O O Hf O Hf O Hf O O O O Hf O O Hf O Hf Hf Hf O O Hf Hf O Hf O O O O O Hf O O O O O Hf Hf Hf O Hf O Hf O O O O O O Hf O O O O O Hf O Hf Ga Ba O O O O O O Ba Ba Ba Ba Ba O Ga O O", "tags": "11101110100010000010101010011111000100001110011001001010010111100110010111211111121212222121212112221222111211222212111221212112221111222222112111111111111111111", "positions_angstrom": [[2.413, 2.001, 14.683], [8.137, 1.092, 9.036], [1.976, 5.786, 9.474], [2.651, 1.291, 7.067], [1.519, 0.616, 14.885], [7.444, 6.359, 11.966], [4.263, 7.552, 11.934], [8.625, 1.405, 5.958], [8.119, 3.963, 11.361], [2.862, 2.906, 6.998], [1.826, 6.92, 8.351], [10.411, 3.842, 5.908], [3.268, 7.89, 13.148], [6.499, 3.457, 7.231], [7.624, 4.631, 7.275], [4.256, 3.054, 6.076], [7.015, 5.874, 6.451], [8.949, 10.359, 5.535], [4.497, 5.91, 12.027], [7.37, 8.236, 5.41], [10.675, 10.726, 15.712], [3.783, 0.12, 7.105], [2.187, 4.171, 9.629], [3.461, 9.398, 6.074], [7.286, 7.92, 11.688], [7.291, 8.768, 8.616], [8.755, 1.414, 7.601], [8.583, 4.708, 18.151], [7.846, 1.404, 15.457], [7.241, 3.947, 9.983], [7.428, 10.484, 16.138], [2.486, 6.605, 18.712], [2.096, 7.242, 5.205], [6.136, 8.044, 7.726], [7.091, 1.838, 5.472], [1.704, 7.947, 18.146], [9.135, 4.276, 6.821], [0.604, 6.722, 5.692], [6.324, 7.329, 6.262], [3.176, 3.6, 8.456], [2.286, 2.906, 16.059], [1.758, 2.962, 13.598], [7.195, 2.359, 9.562], [7.843, 4.937, 8.839], [9.776, 2.42, 5.326], [7.382, 8.094, 10.066], [1.613, 8.353, 9.091], [1.421, 3.504, 6.491], [3.222, 7.095, 7.527], [9.876, 5.54, 12.751], [3.409, 7.758, 6.049], [8.639, 8.682, 7.657], [8.359, 5.137, 12.496], [4.869, 7.239, 5.54], [3.817, 8.074, 10.469], [10.0, 7.893, 5.427], [8.78, 8.806, 6.008], [2.242, 10.177, 10.87], [7.026, 10.352, 8.864], [5.714, 4.427, 10.21], [4.637, 4.385, 11.408], [7.704, 4.628, 13.914], [0.846, 3.379, 9.746], [5.224, 0.85, 6.88], [3.758, 9.966, 8.566], [3.142, 3.982, 10.962], [5.181, 3.252, 12.431], [0.204, 5.249, 5.071], [0.657, 6.54, 7.309], [2.856, 9.235, 9.758], [5.748, 2.313, 6.359], [9.036, 0.742, 10.294], [3.095, 5.35, 17.852], [6.366, 3.235, 19.818], [8.177, 3.031, 23.509], [8.883, 1.293, 17.958], [7.827, 6.624, 18.153], [5.093, 5.018, 19.316], [5.178, 8.496, 19.301], [3.878, 6.859, 19.55], [5.073, 3.955, 15.272], [2.927, 6.536, 23.503], [10.428, 8.3, 19.362], [10.618, 3.034, 23.452], [1.247, 10.044, 19.803], [8.178, 6.53, 23.504], [2.92, 10.035, 23.507], [10.572, 8.287, 21.495], [9.323, 8.283, 23.082], [9.308, 6.614, 19.594], [6.736, 10.031, 21.982], [10.196, 9.274, 15.22], [9.324, 1.28, 23.084], [7.665, 2.855, 16.214], [7.849, 4.778, 21.692], [6.275, 1.28, 18.113], [9.215, 9.926, 19.612], [4.07, 1.282, 23.082], [5.322, 1.281, 21.497], [7.851, 1.279, 21.696], [2.372, 3.347, 17.974], [5.323, 8.28, 21.495], [4.07, 8.284, 23.079], [4.073, 4.783, 23.084], [10.322, 1.187, 19.373], [6.506, 9.998, 19.864], [1.236, 2.819, 19.698], [1.487, 6.536, 21.976], [7.692, 10.101, 18.148], [6.65, 8.332, 17.885], [6.736, 6.53, 21.981], [7.85, 8.282, 21.694], [5.322, 4.781, 21.499], [10.574, 1.282, 21.496], [3.92, 10.095, 19.754], [10.619, 6.535, 23.449], [6.558, 5.256, 15.471], [0.65, 6.636, 15.242], [3.939, 3.36, 19.349], [2.6, 8.286, 21.688], [2.602, 1.285, 21.691], [3.256, 1.377, 18.045], [6.736, 3.028, 21.982], [7.687, 2.907, 18.278], [1.484, 10.036, 21.977], [9.165, 2.887, 19.778], [4.84, 1.47, 19.432], [10.614, 10.036, 23.452], [1.487, 3.034, 21.979], [2.925, 3.035, 23.508], [6.172, 5.186, 17.637], [8.261, 6.48, 16.124], [9.27, 8.292, 17.665], [4.096, 8.913, 17.53], [5.361, 10.031, 23.45], [9.324, 4.779, 23.08], [5.367, 3.031, 23.456], [5.369, 6.535, 23.455], [8.172, 10.031, 23.515], [2.601, 4.784, 21.692], [6.461, 6.571, 19.831], [10.174, 4.644, 19.406], [10.573, 4.78, 21.494], [2.598, 10.012, 18.186], [9.83, 7.606, 15.942], [0.767, 1.658, 11.373], [5.436, 6.7, 15.043], [0.684, 10.792, 17.321], [0.648, 4.359, 17.732], [3.923, 1.405, 14.448], [5.737, 8.32, 12.183], [8.282, 8.904, 12.436], [3.082, 5.622, 14.568], [5.185, 9.169, 15.023], [6.833, 0.611, 11.691], [10.192, 4.215, 15.1], [0.419, 7.974, 12.613], [1.331, 6.234, 19.816], [5.294, 2.599, 14.124], [9.502, 1.31, 15.222], [6.864, 1.519, 14.142]]}, "run_times": ["melt and quench of 2 cells with the learned potential PET-MAD, 64 runs (161 atoms): 2,061 to 5,702 s each on 4 vCPUs (AMD EPYC, Intel Xeon).", "r²SCAN relaxation, 128 runs (161 atoms): 118 to 1,322 s each on 16 vCPUs (AMD EPYC, Intel Xeon).", "HSE06 single point, 4 runs (161 atoms): 533 to 965 s each on 16 vCPUs (AMD EPYC, Intel Xeon)."]}